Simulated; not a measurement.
{"series": "A molecule breaks one of a surface atom's bonds (the etchant: HX; the proton's relay: none; the surface: Si(100)-(2×1), with one H on each dimer atom; the site: 1; the bond: to *Si (a back bond); the atom's end groups: X₂; the atom's bonds to the solid: 2; the earlier steps: 1 × HX)", "what_changes": "the halogen X", "about": "These values are gathered from the members' own records, and the series may have further members that aren't given here. A pair of members is compared in the methods that have both. The methods disagree on it if two put it in opposite orders, each by more than any stated margin, and it's otherwise too close to tell if one is within that margin. Signs are counted likewise. A percentage is null where the mean size is within the margin. Agreement between methods doesn't show that they're right.", "quantities": [{"quantity": "the barrier from the lowest earlier minimum on the surface to the saddle, in eV", "methods_and_checks": ["Plane-wave PAW DFT on slabs in VASP 6.6.1, with no zero-point terms. A learned potential proposed the structures, r²SCAN+rVV10 converged them, and any other method is a single point on those. Where 17 saddles from the same search were set against experiments, mostly for small molecules on silicon and metals, r²SCAN+rVV10's energy from the gas was off by 0.38 eV on average (70% of their mean size), and too low in 16. Against seven measured activation energies of eliminations from silanes, halodisilanes and germanes in the gas, r²SCAN+rVV10 with zero-point terms was off by 0.18 eV on average (8%), and missed our mark on the changes between like reactions (0.28 eV off, or about 100% of their mean size). On those molecules ωB97M-V (7%) and CCSD(T) (5%) met our marks. The highest step of one atom's removal didn't predict the measured activation energies of eight whole etches of Si and SiO₂, and missed our mark. Three of those, all by halogens or their atoms, had a stage for which no path to a stable product was found, and the other five were off by 0.8 eV on average (about 80%). These checks, and any counts of repeated searches, are from calculations in our DFT code, another code. The quickest 26 of 28 steps that were searched afresh in both codes had the same sort of outcome, though in one a search found only a part of the path. Their r²SCAN+rVV10 barriers and other energies differed by a mean 0.018 eV (under 2%), and by at most 0.05 eV but for two reaction energies (0.13 and 0.28 eV), whose searches probably found different products. The other 2 weren't compared. RPBE has no dispersion term, so can put a state that dispersion binds, as it does a large adsorbed molecule, far too high. The methods' agreement is therefore also counted without it. A value “on a cluster” is a hybrid's on the slab, corrected to the named method on a cluster that is cut from it, and so isn't independent of that hybrid's."], "members": [{"member": "Br", "note": "Its own record lists a doubt.", "r²SCAN+rVV10": 1.33, "HSE06-D3(BJ)": 1.46, "rev-vdW-DF2": 1.22, "RPBE": 1.73, "ωB97M-V on a cluster": 1.52}, {"member": "I", "note": "Its own record lists a doubt.", "r²SCAN+rVV10": 1.27, "HSE06-D3(BJ)": 1.33, "rev-vdW-DF2": 1.15, "RPBE": 1.67, "ωB97M-V on a cluster": 1.44}], "agreement": {"margin": 0.03, "all methods but RPBE and ωB97M-V on a cluster": {"on_each_member's_sign": {"agree": 2, "disagree": 0}, "on_each_pair's_order": {"agree": 1, "disagree": 0}}, "all methods": {"on_each_member's_sign": {"agree": 2, "disagree": 0}, "on_each_pair's_order": {"agree": 1, "disagree": 0}}, "HSE06-D3(BJ) against r²SCAN+rVV10": {"on_each_member's_sign": {"agree": 2, "disagree": 0}, "on_each_pair's_order": {"agree": 1, "disagree": 0}, "mean_difference": 0.095, "mean_absolute_difference_as_percent_of_the_mean_size": 7.3, "mean_absolute_difference_in_changes_between_members_as_percent_of_their_mean_size": 116.7}, "rev-vdW-DF2 against r²SCAN+rVV10": {"on_each_member's_sign": {"agree": 2, "disagree": 0}, "on_each_pair's_order": {"agree": 1, "disagree": 0}, "mean_difference": -0.115, "mean_absolute_difference_as_percent_of_the_mean_size": 8.8, "mean_absolute_difference_in_changes_between_members_as_percent_of_their_mean_size": 16.7}, "RPBE against r²SCAN+rVV10": {"on_each_member's_sign": {"agree": 2, "disagree": 0}, "on_each_pair's_order": {"agree": 1, "disagree": 0}, "mean_difference": 0.4, "mean_absolute_difference_as_percent_of_the_mean_size": 30.8, "mean_absolute_difference_in_changes_between_members_as_percent_of_their_mean_size": 0.0}, "ωB97M-V on a cluster against r²SCAN+rVV10": {"on_each_member's_sign": {"agree": 2, "disagree": 0}, "on_each_pair's_order": {"agree": 1, "disagree": 0}, "mean_difference": 0.18, "mean_absolute_difference_as_percent_of_the_mean_size": 13.8, "mean_absolute_difference_in_changes_between_members_as_percent_of_their_mean_size": 33.3}}}, {"quantity": "the largest rise on the whole way from the reactants to the products, any desorption included, in eV", "methods_and_checks": ["Plane-wave PAW DFT on slabs in VASP 6.6.1, with no zero-point terms. A learned potential proposed the structures, r²SCAN+rVV10 converged them, and any other method is a single point on those. Where 17 saddles from the same search were set against experiments, mostly for small molecules on silicon and metals, r²SCAN+rVV10's energy from the gas was off by 0.38 eV on average (70% of their mean size), and too low in 16. Against seven measured activation energies of eliminations from silanes, halodisilanes and germanes in the gas, r²SCAN+rVV10 with zero-point terms was off by 0.18 eV on average (8%), and missed our mark on the changes between like reactions (0.28 eV off, or about 100% of their mean size). On those molecules ωB97M-V (7%) and CCSD(T) (5%) met our marks. The highest step of one atom's removal didn't predict the measured activation energies of eight whole etches of Si and SiO₂, and missed our mark. Three of those, all by halogens or their atoms, had a stage for which no path to a stable product was found, and the other five were off by 0.8 eV on average (about 80%). These checks, and any counts of repeated searches, are from calculations in our DFT code, another code. The quickest 26 of 28 steps that were searched afresh in both codes had the same sort of outcome, though in one a search found only a part of the path. Their r²SCAN+rVV10 barriers and other energies differed by a mean 0.018 eV (under 2%), and by at most 0.05 eV but for two reaction energies (0.13 and 0.28 eV), whose searches probably found different products. The other 2 weren't compared. RPBE has no dispersion term, so can put a state that dispersion binds, as it does a large adsorbed molecule, far too high. The methods' agreement is therefore also counted without it. A value “on a cluster” is a hybrid's on the slab, corrected to the named method on a cluster that is cut from it, and so isn't independent of that hybrid's."], "members": [{"member": "Br", "note": "Its own record lists a doubt.", "r²SCAN+rVV10": 1.33, "HSE06-D3(BJ)": 1.46, "rev-vdW-DF2": 1.22, "RPBE": 1.73, "ωB97M-V on a cluster": 1.52}, {"member": "I", "note": "Its own record lists a doubt.", "r²SCAN+rVV10": 1.27, "HSE06-D3(BJ)": 1.33, "rev-vdW-DF2": 1.15, "RPBE": 1.7, "ωB97M-V on a cluster": 1.44}], "agreement": {"margin": 0.03, "all methods but RPBE and ωB97M-V on a cluster": {"on_each_member's_sign": {"agree": 2, "disagree": 0}, "on_each_pair's_order": {"agree": 1, "disagree": 0}}, "all methods": {"on_each_member's_sign": {"agree": 2, "disagree": 0}, "on_each_pair's_order": {"agree": 0, "disagree": 0, "too_close_to_tell": 1}}, "HSE06-D3(BJ) against r²SCAN+rVV10": {"on_each_member's_sign": {"agree": 2, "disagree": 0}, "on_each_pair's_order": {"agree": 1, "disagree": 0}, "mean_difference": 0.095, "mean_absolute_difference_as_percent_of_the_mean_size": 7.3, "mean_absolute_difference_in_changes_between_members_as_percent_of_their_mean_size": 116.7}, "rev-vdW-DF2 against r²SCAN+rVV10": {"on_each_member's_sign": {"agree": 2, "disagree": 0}, "on_each_pair's_order": {"agree": 1, "disagree": 0}, "mean_difference": -0.115, "mean_absolute_difference_as_percent_of_the_mean_size": 8.8, "mean_absolute_difference_in_changes_between_members_as_percent_of_their_mean_size": 16.7}, "RPBE against r²SCAN+rVV10": {"on_each_member's_sign": {"agree": 2, "disagree": 0}, "on_each_pair's_order": {"agree": 0, "disagree": 0, "too_close_to_tell": 1}, "mean_difference": 0.415, "mean_absolute_difference_as_percent_of_the_mean_size": 31.9, "mean_absolute_difference_in_changes_between_members_as_percent_of_their_mean_size": 50.0}, "ωB97M-V on a cluster against r²SCAN+rVV10": {"on_each_member's_sign": {"agree": 2, "disagree": 0}, "on_each_pair's_order": {"agree": 1, "disagree": 0}, "mean_difference": 0.18, "mean_absolute_difference_as_percent_of_the_mean_size": 13.8, "mean_absolute_difference_in_changes_between_members_as_percent_of_their_mean_size": 33.3}}}, {"quantity": "the saddle's energy from the gas, in eV", "methods_and_checks": ["Plane-wave PAW DFT on slabs in VASP 6.6.1, with no zero-point terms. A learned potential proposed the structures, r²SCAN+rVV10 converged them, and any other method is a single point on those. Where 17 saddles from the same search were set against experiments, mostly for small molecules on silicon and metals, r²SCAN+rVV10's energy from the gas was off by 0.38 eV on average (70% of their mean size), and too low in 16. Against seven measured activation energies of eliminations from silanes, halodisilanes and germanes in the gas, r²SCAN+rVV10 with zero-point terms was off by 0.18 eV on average (8%), and missed our mark on the changes between like reactions (0.28 eV off, or about 100% of their mean size). On those molecules ωB97M-V (7%) and CCSD(T) (5%) met our marks. The highest step of one atom's removal didn't predict the measured activation energies of eight whole etches of Si and SiO₂, and missed our mark. Three of those, all by halogens or their atoms, had a stage for which no path to a stable product was found, and the other five were off by 0.8 eV on average (about 80%). These checks, and any counts of repeated searches, are from calculations in our DFT code, another code. The quickest 26 of 28 steps that were searched afresh in both codes had the same sort of outcome, though in one a search found only a part of the path. Their r²SCAN+rVV10 barriers and other energies differed by a mean 0.018 eV (under 2%), and by at most 0.05 eV but for two reaction energies (0.13 and 0.28 eV), whose searches probably found different products. The other 2 weren't compared. RPBE has no dispersion term, so can put a state that dispersion binds, as it does a large adsorbed molecule, far too high. The methods' agreement is therefore also counted without it. A value “on a cluster” is a hybrid's on the slab, corrected to the named method on a cluster that is cut from it, and so isn't independent of that hybrid's."], "members": [{"member": "Br", "note": "Its own record lists a doubt.", "r²SCAN+rVV10": 1.16, "HSE06-D3(BJ)": 1.22, "rev-vdW-DF2": 1.02, "RPBE": 1.75, "ωB97M-V on a cluster": 1.33}, {"member": "I", "note": "Its own record lists a doubt.", "r²SCAN+rVV10": 1.08, "HSE06-D3(BJ)": 1.03, "rev-vdW-DF2": 0.91, "RPBE": 1.7, "ωB97M-V on a cluster": 1.22}], "agreement": {"margin": 0.03, "all methods but RPBE and ωB97M-V on a cluster": {"on_each_member's_sign": {"agree": 2, "disagree": 0}, "on_each_pair's_order": {"agree": 1, "disagree": 0}}, "all methods": {"on_each_member's_sign": {"agree": 2, "disagree": 0}, "on_each_pair's_order": {"agree": 1, "disagree": 0}}, "HSE06-D3(BJ) against r²SCAN+rVV10": {"on_each_member's_sign": {"agree": 2, "disagree": 0}, "on_each_pair's_order": {"agree": 1, "disagree": 0}, "mean_difference": 0.005, "mean_absolute_difference_as_percent_of_the_mean_size": 4.9, "mean_absolute_difference_in_changes_between_members_as_percent_of_their_mean_size": 137.5}, "rev-vdW-DF2 against r²SCAN+rVV10": {"on_each_member's_sign": {"agree": 2, "disagree": 0}, "on_each_pair's_order": {"agree": 1, "disagree": 0}, "mean_difference": -0.155, "mean_absolute_difference_as_percent_of_the_mean_size": 13.8, "mean_absolute_difference_in_changes_between_members_as_percent_of_their_mean_size": 37.5}, "RPBE against r²SCAN+rVV10": {"on_each_member's_sign": {"agree": 2, "disagree": 0}, "on_each_pair's_order": {"agree": 1, "disagree": 0}, "mean_difference": 0.605, "mean_absolute_difference_as_percent_of_the_mean_size": 54.0, "mean_absolute_difference_in_changes_between_members_as_percent_of_their_mean_size": 37.5}, "ωB97M-V on a cluster against r²SCAN+rVV10": {"on_each_member's_sign": {"agree": 2, "disagree": 0}, "on_each_pair's_order": {"agree": 1, "disagree": 0}, "mean_difference": 0.155, "mean_absolute_difference_as_percent_of_the_mean_size": 13.8, "mean_absolute_difference_in_changes_between_members_as_percent_of_their_mean_size": 37.5}}}, {"quantity": "the adsorption energy, in eV", "methods_and_checks": ["Plane-wave PAW DFT on slabs in VASP 6.6.1, with no zero-point terms. A learned potential proposed the structures, r²SCAN+rVV10 converged them, and any other method is a single point on those. Where 17 saddles from the same search were set against experiments, mostly for small molecules on silicon and metals, r²SCAN+rVV10's energy from the gas was off by 0.38 eV on average (70% of their mean size), and too low in 16. Against seven measured activation energies of eliminations from silanes, halodisilanes and germanes in the gas, r²SCAN+rVV10 with zero-point terms was off by 0.18 eV on average (8%), and missed our mark on the changes between like reactions (0.28 eV off, or about 100% of their mean size). On those molecules ωB97M-V (7%) and CCSD(T) (5%) met our marks. The highest step of one atom's removal didn't predict the measured activation energies of eight whole etches of Si and SiO₂, and missed our mark. Three of those, all by halogens or their atoms, had a stage for which no path to a stable product was found, and the other five were off by 0.8 eV on average (about 80%). These checks, and any counts of repeated searches, are from calculations in our DFT code, another code. The quickest 26 of 28 steps that were searched afresh in both codes had the same sort of outcome, though in one a search found only a part of the path. Their r²SCAN+rVV10 barriers and other energies differed by a mean 0.018 eV (under 2%), and by at most 0.05 eV but for two reaction energies (0.13 and 0.28 eV), whose searches probably found different products. The other 2 weren't compared. RPBE has no dispersion term, so can put a state that dispersion binds, as it does a large adsorbed molecule, far too high. The methods' agreement is therefore also counted without it. A value “on a cluster” is a hybrid's on the slab, corrected to the named method on a cluster that is cut from it, and so isn't independent of that hybrid's."], "members": [{"member": "Br", "note": "Its own record lists a doubt.", "r²SCAN+rVV10": -0.17, "HSE06-D3(BJ)": -0.24, "rev-vdW-DF2": -0.2, "RPBE": 0.02, "ωB97M-V on a cluster": -0.19}, {"member": "I", "note": "Its own record lists a doubt.", "r²SCAN+rVV10": -0.19, "HSE06-D3(BJ)": -0.29, "rev-vdW-DF2": -0.24, "RPBE": 0.03, "ωB97M-V on a cluster": -0.22}], "agreement": {"margin": 0.03, "all methods but RPBE and ωB97M-V on a cluster": {"on_each_member's_sign": {"agree": 2, "disagree": 0}, "on_each_pair's_order": {"agree": 0, "disagree": 0, "too_close_to_tell": 1}}, "all methods": {"on_each_member's_sign": {"agree": 0, "disagree": 0, "too_close_to_tell": 2}, "on_each_pair's_order": {"agree": 0, "disagree": 0, "too_close_to_tell": 1}}, "HSE06-D3(BJ) against r²SCAN+rVV10": {"on_each_member's_sign": {"agree": 2, "disagree": 0}, "on_each_pair's_order": {"agree": 0, "disagree": 0, "too_close_to_tell": 1}, "mean_difference": -0.085, "mean_absolute_difference_as_percent_of_the_mean_size": 47.2, "mean_absolute_difference_in_changes_between_members_as_percent_of_their_mean_size": null}, "rev-vdW-DF2 against r²SCAN+rVV10": {"on_each_member's_sign": {"agree": 2, "disagree": 0}, "on_each_pair's_order": {"agree": 0, "disagree": 0, "too_close_to_tell": 1}, "mean_difference": -0.04, "mean_absolute_difference_as_percent_of_the_mean_size": 22.2, "mean_absolute_difference_in_changes_between_members_as_percent_of_their_mean_size": null}, "RPBE against r²SCAN+rVV10": {"on_each_member's_sign": {"agree": 0, "disagree": 0, "too_close_to_tell": 2}, "on_each_pair's_order": {"agree": 0, "disagree": 0, "too_close_to_tell": 1}, "mean_difference": 0.205, "mean_absolute_difference_as_percent_of_the_mean_size": 113.9, "mean_absolute_difference_in_changes_between_members_as_percent_of_their_mean_size": null}, "ωB97M-V on a cluster against r²SCAN+rVV10": {"on_each_member's_sign": {"agree": 2, "disagree": 0}, "on_each_pair's_order": {"agree": 0, "disagree": 0, "too_close_to_tell": 1}, "mean_difference": -0.025, "mean_absolute_difference_as_percent_of_the_mean_size": 13.9, "mean_absolute_difference_in_changes_between_members_as_percent_of_their_mean_size": null}}}, {"quantity": "the reaction energy, in eV", "methods_and_checks": ["Plane-wave PAW DFT on slabs in VASP 6.6.1, with no zero-point terms. A learned potential proposed the structures, r²SCAN+rVV10 converged them, and any other method is a single point on those. Where 17 saddles from the same search were set against experiments, mostly for small molecules on silicon and metals, r²SCAN+rVV10's energy from the gas was off by 0.38 eV on average (70% of their mean size), and too low in 16. Against seven measured activation energies of eliminations from silanes, halodisilanes and germanes in the gas, r²SCAN+rVV10 with zero-point terms was off by 0.18 eV on average (8%), and missed our mark on the changes between like reactions (0.28 eV off, or about 100% of their mean size). On those molecules ωB97M-V (7%) and CCSD(T) (5%) met our marks. The highest step of one atom's removal didn't predict the measured activation energies of eight whole etches of Si and SiO₂, and missed our mark. Three of those, all by halogens or their atoms, had a stage for which no path to a stable product was found, and the other five were off by 0.8 eV on average (about 80%). These checks, and any counts of repeated searches, are from calculations in our DFT code, another code. The quickest 26 of 28 steps that were searched afresh in both codes had the same sort of outcome, though in one a search found only a part of the path. Their r²SCAN+rVV10 barriers and other energies differed by a mean 0.018 eV (under 2%), and by at most 0.05 eV but for two reaction energies (0.13 and 0.28 eV), whose searches probably found different products. The other 2 weren't compared. RPBE has no dispersion term, so can put a state that dispersion binds, as it does a large adsorbed molecule, far too high. The methods' agreement is therefore also counted without it. A value “on a cluster” is a hybrid's on the slab, corrected to the named method on a cluster that is cut from it, and so isn't independent of that hybrid's."], "members": [{"member": "Br", "note": "Its own record lists a doubt.", "r²SCAN+rVV10": -0.58, "HSE06-D3(BJ)": -0.5, "rev-vdW-DF2": -0.54, "RPBE": -0.15, "ωB97M-V on a cluster": -0.61}, {"member": "I", "note": "Its own record lists a doubt.", "r²SCAN+rVV10": -0.59, "HSE06-D3(BJ)": -0.57, "rev-vdW-DF2": -0.58, "RPBE": -0.14, "ωB97M-V on a cluster": -0.62}], "agreement": {"margin": 0.03, "all methods but RPBE and ωB97M-V on a cluster": {"on_each_member's_sign": {"agree": 2, "disagree": 0}, "on_each_pair's_order": {"agree": 0, "disagree": 0, "too_close_to_tell": 1}}, "all methods": {"on_each_member's_sign": {"agree": 2, "disagree": 0}, "on_each_pair's_order": {"agree": 0, "disagree": 0, "too_close_to_tell": 1}}, "HSE06-D3(BJ) against r²SCAN+rVV10": {"on_each_member's_sign": {"agree": 2, "disagree": 0}, "on_each_pair's_order": {"agree": 0, "disagree": 0, "too_close_to_tell": 1}, "mean_difference": 0.05, "mean_absolute_difference_as_percent_of_the_mean_size": 8.5, "mean_absolute_difference_in_changes_between_members_as_percent_of_their_mean_size": null}, "rev-vdW-DF2 against r²SCAN+rVV10": {"on_each_member's_sign": {"agree": 2, "disagree": 0}, "on_each_pair's_order": {"agree": 0, "disagree": 0, "too_close_to_tell": 1}, "mean_difference": 0.025, "mean_absolute_difference_as_percent_of_the_mean_size": 4.3, "mean_absolute_difference_in_changes_between_members_as_percent_of_their_mean_size": null}, "RPBE against r²SCAN+rVV10": {"on_each_member's_sign": {"agree": 2, "disagree": 0}, "on_each_pair's_order": {"agree": 0, "disagree": 0, "too_close_to_tell": 1}, "mean_difference": 0.44, "mean_absolute_difference_as_percent_of_the_mean_size": 75.2, "mean_absolute_difference_in_changes_between_members_as_percent_of_their_mean_size": null}, "ωB97M-V on a cluster against r²SCAN+rVV10": {"on_each_member's_sign": {"agree": 2, "disagree": 0}, "on_each_pair's_order": {"agree": 0, "disagree": 0, "too_close_to_tell": 1}, "mean_difference": -0.03, "mean_absolute_difference_as_percent_of_the_mean_size": 5.1, "mean_absolute_difference_in_changes_between_members_as_percent_of_their_mean_size": null}}}]}